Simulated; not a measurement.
{"formula": "YNi3Ga2", "space_group": "Cmmm", "property": "orbital make-up of the electronic states", "method": {"name": "r²SCAN, with Löwdin's projections of the states", "program": "our DFT code", "known_error": "In our tests on 61 crystals, our DFT code and VASP agreed within 0.05 eV on a centre and 1 point on a share nine times in ten, but another choice of orbitals often changes a share by 10 to 60% of itself, and typically moves a centre by 0.1 eV, or by 0.3 for an early metal's d and 0.7 for a metal's p."}, "notes": ["Our DFT code projects the states on free atoms' orbitals, made orthogonal by Löwdin's method, and our own script averages over energy, so counts and shares are approximate.", "A shell's centre is the mean energy of the middle 80% of its filled states, over all its element's atoms, and its marks are the means around their 10% and 90% points. Its count includes its share of the bonds, so a formally empty shell has one too.", "Energies are from the Fermi level, and states are counted down to −12 eV, or −17 for Y 4d, Ga 4s and Ga 4p. A shell may have gaps between its marks, so its centre is a mean and needn't be a level. Weight in a distant band can pull a mark far out, and the centre too.", "Densities of states are of both spins, and are converged to about 5%, except beside narrow peaks and in dips. Those at the Fermi level are averaged over about 0.1 eV, so beside a steep edge they take in its tail.", "The rest of the states lies in shells that aren't named, such as most elements' outer s, or in no orbital, as between the atoms. Most metals' empty p shells aren't projected on, so their neighbours' counts and shares take in part of that weight.", "The d shell of Y is wide enough to take in part of the neighbours' states, so its weight in the filled states and at the Fermi level can be too high."], "caution": "The crystal's structure or ground state is in some doubt; see the notes after the results.", "values": {"filled_shells": {"Y 4d": {"electrons_per_atom": 2.1, "centre_eV": -2.63, "lower_mark_eV": -6.7, "upper_mark_eV": -0.4}, "Ni 3d": {"electrons_per_atom": 8.9, "centre_eV": -1.89, "lower_mark_eV": -3.2, "upper_mark_eV": -0.8}, "Ga 4s": {"electrons_per_atom": 1.1, "centre_eV": -7.41, "lower_mark_eV": -9.8, "upper_mark_eV": -3.3}, "Ga 4p": {"electrons_per_atom": 2.5, "centre_eV": -3.66, "lower_mark_eV": -7.5, "upper_mark_eV": -0.8}}, "states_at_the_fermi_level_per_eV_per_atom": 0.72, "mean_states_per_eV_per_atom_in_ranges_from_the_fermi_level": {"−1.5 to 0 eV": 1.32, "−0.3 to 0 eV": 0.72, "0 to 0.3 eV": 0.67, "0 to 1.5 eV": 0.46}, "shares_at_the_fermi_level_percent": {"Ni 3d": 54, "Ga 4p": 22, "Y 4d": 15, "Ga 4s": 2, "the rest": 7}, "states_at_the_fermi_level_per_eV_per_atom_of_its_element": {"Y 4d": 0.66, "Ni 3d": 0.77, "Ga 4s": 0.037, "Ga 4p": 0.47}}, "structure": {"cell": {"a": 5.099, "b": 8.547, "c": 4.008}, "sites": [["Y", "2a", 0, 0, 0], ["Ni", "2c", 0.5, 0, 0.5], ["Ni", "4i", 0, 0.3337, 0], ["Ga", "4f", 0.25, 0.25, 0.5]], "relaxed_in": "r²SCAN", "starting_structure": "a guess, made by putting other elements into another crystal's structure, and relaxing or resizing it with learned potentials"}, "ground_state": {"method": "r²SCAN", "program": "our DFT code", "energy_above_hull_meV_per_atom": 33, "magnetic_order": "none"}, "notes_on_the_results": {"notes": ["Within 1.5 eV of the Fermi level the density of states, per eV and atom and averaged over about 0.1 eV, is highest (3.04) at −1.00 eV. It stays above half of that from −1.28 to −0.83 eV. Within 1.5 eV of the Fermi level it is lowest (0.30) at the upper end of that range.", "The remaining notes are on the crystal's structure and ground state.", "The crystal lies 33 meV per atom above another structure of this formula, one built by analogy with a form of TbNi₃Ga₂, in space group P-62m.", "Another structure of this formula, a measured one (COD 1523637) in space group P6/mmm, lies 19 meV per atom below the crystal."]}, "run_times": {"this_property": ["Our DFT code, r²SCAN single point with density of states (6 atoms, 576 k-points, 3,600-point k-mesh for the density of states): 17 s on 16 vCPUs (Intel Xeon)."]}}